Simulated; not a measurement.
{"formula": "Ag2PdO2", "space_group": "Immm", "property": "relaxed structure and ground state", "method": {"name": "PBEsol", "program": "VASP 6.6.1", "in_general": "The crystal is relaxed with density functional theory in VASP, a plane-wave PAW code, using PBEsol, a GGA functional, with spin. DFT starts from a learned potential's guess (PET-MAD or PET-OMat) where that lies near the starting structure, and from the starting structure too where the guess goes far. A few collinear magnetic orders are tried wherever a moment survives, and the relaxation keeps the starting symmetry unless such an order lowers it. All this is at 0 K, for perfectly ordered crystals, without zero-point energy, spin–orbit coupling, a Hubbard U or long-range dispersion forces. VASP gives the energies, forces and stresses, and our own optimiser moves the atoms and the cell, with the stress corrected for the finite cutoff."}, "structure": {"cell": {"a": 2.978, "b": 4.5, "c": 9.924}, "sites": [["Ag", "4i", 0, 0, 0.3602], ["Pd", "2a", 0, 0, 0], ["O", "4j", 0.5, 0, 0.14]], "relaxed_in": "PBEsol", "starting_structure": "a measured one from the Crystallography Open Database", "before_relaxation": {"space_group": "Immm", "cell": {"a": 3.008, "b": 4.555, "c": 9.898}, "sites": [["Ag", "4i", 0, 0, 0.3576], ["Pd", "2a", 0, 0, 0], ["O", "4j", 0.5, 0, 0.1373]]}}, "values": {"volume_Å3_per_atom": 13.3, "density_g_per_cm3": 8.84, "formation_energy_eV_per_atom": -0.211, "band_gap_eV": 0.0, "magnetic_order": "none"}, "measured": ["Measured at an unlisted temperature: a = 3.008 Å, b = 4.555 Å and c = 9.898 Å (Schreyer and Jansen, Solid State Sciences, 2001; COD 1509691). The relaxed volume is 1.9% smaller. In the measured cell, the relaxed fractional coordinates put every atom within 0.03 Å of its measured place."], "notes_on_the_results": {"notes": ["Relaxed Ag₂PdO₂: space group Immm, 5 atoms in the primitive cell, 13.30 Å³ per atom, 8.84 g/cm³", "Neighbours: Ag has 4 O (2 at 2.25 and 2 at 2.64 Å, the nearest two 180° apart), 3 Ag (1 at 2.77 and 2 at 2.98 Å) and 4 Pd at 3.03 Å. Pd has 4 O at 2.04 Å, 2 Pd at 2.98 Å and 8 Ag at 3.03 Å. O has 2 Pd at 2.04 Å (94° apart) and 4 Ag (2 at 2.25 and 2 at 2.64 Å).", "Formation energy: −0.211 eV per atom, from fcc Ag (space group Fm-3m), fcc Pd (space group Fm-3m, ferromagnetic in PBEsol, unlike the real metal) and O₂ molecules.", "Magnetism: no moments. No lower state came from starting with parallel spins.", "Band gap (PBEsol): none, as the valence and conduction bands overlap, by at least 0.08 eV. The density of states at the Fermi level, averaged over about 0.1 eV, is 0.05 per eV per atom."]}, "run_times": {"this_calculation": ["VASP, PBEsol single point, 3 runs (5 atoms, light settings): from 17 s (432 k-points) to 28 s (432 k-points, spin-polarised) on 16 vCPUs (Intel Xeon), summing to 63 s.", "The learned potential PET-OMat, finite-difference Hessian to precondition DFT's relaxation, 2 runs (5 atoms): 8 to 9 s each on 4 vCPUs (AMD EPYC).", "VASP, PBEsol relaxation, 2 runs (5 atoms): 65 s (320 k-points, 4 steps) and 1.9 min (800 k-points, 3 steps) on 16 vCPUs (AMD EPYC).", "VASP, PBEsol single point with band energies (5 atoms, 648 k-points, bands at 1,238 k-points): 2.2 min on 16 vCPUs (Intel Xeon).", "Together these used 1.7 vCPU-hours."]}}